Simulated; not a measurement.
{"formula": "Cu2GeTeS2", "space_group": "Imm2", "property": "effective masses", "method": {"name": "r²SCAN without spin–orbit coupling or phonons, as the bare bands' conductivity masses, averaged over each edge's carriers at 300 K", "program": "The DFT code and BoltzTraP2 26.3.1"}, "notes": ["A carrier's mass is the harmonic mean over directions.", "The distance to the next band is the least at one k-point, among the states within 0.1 eV of the edge.", "Coordinates of k are in the reciprocal axes of the conventional cell.", "The remaining notes are on the crystal's structure and ground state.", "r²SCAN puts Cu's and Ag's filled d levels too high, so such a compound's gap is typically 0.6 to 1.1 eV too narrow, and can close."], "caution": "Some of these results are doubtful; see the notes after them.", "values": {"electron_mass_mₑ": 0.29, "electron_masses_by_direction_mₑ": {"along a": 0.18, "along c": 0.38, "along b": 0.46}, "electron_density_of_states_mass_mₑ": 0.48, "effective_density_of_conduction_states_at_300_K_per_cm3": 8.4e+18, "conduction_bottom_at": "near k = (0, 1, 0.33)", "distance_to_the_next_conduction_band_eV": 1.3, "hole_mass_mₑ": 0.42, "hole_masses_by_direction_mₑ": {"along a": 0.19, "along c": 0.58, "along b": 5.0}, "hole_density_of_states_mass_mₑ": 0.73, "effective_density_of_valence_states_at_300_K_per_cm3": 1.6e+19, "valence_top_at": "Γ", "distance_to_the_next_valence_band_eV": 0.17}, "structure": {"cell": {"a": 3.933, "b": 11.466, "c": 5.55}, "sites": [["Cu", "4d", 0, 0.3153, 0], ["Ge", "2a", 0, 0, 0.0869], ["Te", "2b", 0, 0.5, 0.2739], ["S", "4d", 0, 0.1706, 0.2858]], "relaxed_in": "r²SCAN", "starting_structure": "a calculated one, made by putting other elements into a structure from the Materials Project or the Crystallography Open Database and relaxing it with the learned potential PET-OMat"}, "ground_state": {"method": "r²SCAN", "program": "dft", "energy_above_hull_meV_per_atom": 25, "magnetic_order": "none"}, "notes_on_the_results": {"notes": ["The gap of these bands, 0.34 eV, is well under HSE06's with spin–orbit coupling, 1.00, so a light band's mass is probably too light."], "on_the_method": {"known_error": "These bands' gap is far from HSE06's, which our tests don't cover, and a light band's mass can then be off by a factor of two or more."}}, "run_times": {"this_property": ["r²SCAN single point with band energies, 4 runs (6 atoms, 200 k-points): from 9 s (bands at 1 k-point) to 28 s (bands at 254 k-points) on 4 vCPUs (AMD EPYC), summing to 68 s.", "r²SCAN single point with band energies, 3 runs (6 atoms, 200 k-points): from 10 s to 11 s (both of those: bands at 320 k-points) on 16 vCPUs (AMD EPYC), summing to 32 s.", "BoltzTraP2, band interpolation and Boltzmann transport (6 atoms, 4 bands, 707 irreducible k-points): 35 s on 4 vCPUs (AMD EPYC).", "Together these used 15 vCPU-minutes."]}}